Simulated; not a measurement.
{"subject": "Segregation of Zn to the coincidence interface of Cu(111) with β-Si3N4(0001)", "series": ["Guests at the coincidence interface of Cu(111) with β-Si3N4(0001), in which the guest changes", "Zn at the interfaces of Cu (fcc), in which the other material or the faces that meet changes"], "method": "Plane-wave PAW r²SCAN, at a cutoff of 510 eV, with no spin–orbit coupling, zero-point energy or entropy. The periodic cell has 116 sites and one guest for every 0.50 nm² of the interface, 7.6 Å from its images. Its size is fixed, and its second interface, whose atoms are held, is 14.0 Å away across the Cu. The learned potential PET-MAD proposed forms at the interface from 20 starts. r²SCAN relaxed 6 of those forms, mostly the likeliest to be lowest. The perfect crystal, in a cell of 108 sites, was searched likewise. The starts had the guest both on sites and in holes, and an atom that it replaces goes to the perfect crystal. A guest beside a vacancy wasn't tried, and a large one may lie lower there. Nor was it tried on the sites of the Si3N4 or inside that, where it may lie lower. Relaxations ran to 0.015 eV/Å, looser than the program's default, on 6 k-points with a Gaussian smearing of 0.25 eV. Each energy is a single point on 42 k-points, at a smearing of 0.15 eV, with a search for lower electronic states, extrapolated to no smearing. In those the program solves a few k-points and interpolates to the rest, which isn't its default, and the search's trials take a coarser mesh. The other cells' meshes are about as dense. The other methods are such single points on r²SCAN's lowest structures, scaled to their own volume of Cu: PBEsol (480 eV, lengths × 0.9964) and RPBE (480 eV, lengths × 1.0269). Neighbours are an element's atoms up to 1.25 times as far as its nearest. A segregation energy is a form's energy less that of the guest's lowest form in the perfect crystal, so a negative one means that the interface binds it. Whether the guest would dissolve or precipitate isn't tested.", "known_errors": "In our tests on 6 cases at interfaces, twice the area moved the lowest segregation energy by 0.04 eV on average (8% of the mean size, and at most 0.11 eV), and the change in the work of separation by 0.07 eV on average (8% of the mean size, and at most 0.18 eV). Harder searches on other potentials found a form over 0.05 eV lower, in the bulk or at the interface, in none of 20 random cases, and on the faces in 4 of 20. None of those tests had a compound wire or SiO2. ", "lab_check": "Too few measurements could be compared to pass or fail our segregation energies at interfaces. Against the only one, a loosely measured enthalpy at Al's interface with Al₂O₃, r²SCAN bound the guest too weakly, by 57% of the measured size.", "clean_interface": {"method": "r²SCAN", "surface_cells_of_wire_and_partner": [9, 1], "angle_between_their_shortest_lattice_vectors_deg": 0.0, "wire_strain_percent": 0, "partner_principal_strains_percent": [-0.3, -0.3], "wire_thickness_A": 14.0, "partner_thickness_A": 11.8, "wire_atoms_in_a_full_layer": 9, "wire_atoms_added_at_the_interface": -3, "wires_outer_layers": [{"atoms": 6, "spacing_from_the_partners_first_layer_A": 1.36}], "pairs_across_the_interface": {"Cu-N": {"shortest_A": 2.0, "within_2.44_A": {"pairs_per_nm2": 12.0, "mean_A": 2.01}}, "Cu-Si": {"shortest_A": 2.43, "within_2.92_A": {"pairs_per_nm2": 12.0, "mean_A": 2.51}}}, "work_of_separation_J_m2": 2.74, "parted_face": "The faces keep the interface's own arrangement or number of atoms, so they aren't both perfect.", "work_of_adhesion_against_a_perfect_face_J_m2": 2.17, "work_of_parting_one_layer_within_the_wire_J_m2": 2.68, "found_by": "learned potentials' searches over translations and the number of the wire's atoms, with the lowest forms relaxed in r²SCAN. The orientation and termination were chosen, and the interface was kept sharp."}, "in_the_perfect_crystal": [{"form": "in place of Cu", "r²SCAN": {"site_without_the_guest": {"neighbours": "12 Cu at a mean 2.53 Å", "Voronoi_volume_A3": 11.4}, "guest_to_neighbours_A": {"Cu": [2.54, 2.54, 2.54, 2.54, 2.54, 2.54, 2.54, 2.54, 2.54, 2.54, 2.54, 2.54]}, "guest_Voronoi_volume_A3": 11.6, "largest_move_of_the_host_A": 0.02, "guest_Bader_charge_e": 0.24}}], "at_the_interface": [{"form": "in place of Cu, 2.8 Å from the plane (the roomiest site)", "such_places_per_nm2": 6.02, "r²SCAN": {"site_without_the_guest": {"neighbours": "10 Cu at a mean 2.51 Å", "Voronoi_volume_A3": 13.0}, "guest_to_neighbours_A": {"Cu": [2.5, 2.52, 2.52, 2.52, 2.52, 2.54, 2.54, 2.56, 2.56, 2.57]}, "guest_Voronoi_volume_A3": 13.4, "largest_move_of_the_host_A": 0.05, "guest_Bader_charge_e": 0.24, "segregation_energy_eV": -0.11}}, {"form": "in place of Cu, 0.7 Å from the plane", "such_places_per_nm2": 6.02, "r²SCAN": {"site_without_the_guest": {"neighbours": "1 N at a mean 2.01 Å, 7 Cu at a mean 2.57 Å and 3 Si at a mean 2.94 Å", "Voronoi_volume_A3": 12.8}, "guest_to_neighbours_A": {"N": [2.03], "Cu": [2.45, 2.51, 2.52, 2.53, 2.61, 2.68, 2.73], "Si": [2.7, 3.09, 3.18]}, "guest_Voronoi_volume_A3": 13.1, "largest_move_of_the_host_A": 0.07, "guest_Bader_charge_e": 0.52, "segregation_energy_eV": -0.05}}, {"form": "in place of Cu, 2.7 Å from the plane", "such_places_per_nm2": 6.02, "r²SCAN": {"site_without_the_guest": {"neighbours": "11 Cu at a mean 2.53 Å", "Voronoi_volume_A3": 12.3}, "guest_to_neighbours_A": {"Cu": [2.42, 2.52, 2.52, 2.54, 2.56, 2.56, 2.58, 2.58, 2.58, 2.59, 2.59]}, "guest_Voronoi_volume_A3": 12.5, "largest_move_of_the_host_A": 0.06, "guest_Bader_charge_e": 0.25, "segregation_energy_eV": -0.01}}, {"form": "in place of Cu, 2.7 Å from the plane (the tightest site)", "such_places_per_nm2": 6.02, "r²SCAN": {"site_without_the_guest": {"neighbours": "12 Cu at a mean 2.53 Å", "Voronoi_volume_A3": 11.4}, "guest_to_neighbours_A": {"Cu": [2.51, 2.51, 2.52, 2.53, 2.53, 2.55, 2.55, 2.55, 2.55, 2.55, 2.56, 2.57]}, "guest_Voronoi_volume_A3": 11.6, "largest_move_of_the_host_A": 0.03, "guest_Bader_charge_e": 0.22, "segregation_energy_eV": 0.03}}, {"form": "in place of Cu, 0.7 Å from the plane", "such_places_per_nm2": 6.02, "r²SCAN": {"site_without_the_guest": {"neighbours": "1 N at a mean 2.00 Å, 7 Cu at a mean 2.52 Å and 2 Si at a mean 2.69 Å", "Voronoi_volume_A3": 12.2}, "guest_to_neighbours_A": {"N": [2.02], "Cu": [2.44, 2.46, 2.5, 2.54, 2.56, 2.57, 2.61], "Si": [2.51, 2.96, 3.13]}, "guest_Voronoi_volume_A3": 12.4, "largest_move_of_the_host_A": 0.07, "guest_Bader_charge_e": 0.4, "segregation_energy_eV": 0.07}}, {"form": "interstitial, 1.3 Å from the plane", "such_places_per_nm2": 2.01, "r²SCAN": {"nearest_site_of_the_clean_cell_A": 1.81, "guest_to_neighbours_A": {"N": [1.96], "Cu": [2.3, 2.3, 2.3, 2.79, 2.79, 2.8], "Si": [2.7, 2.71, 2.72]}, "guest_Voronoi_volume_A3": 12.8, "largest_move_of_the_host_A": 0.26, "guest_Bader_charge_e": 0.47, "segregation_energy_eV": 0.7}}], "lowest_form": {"segregation_energy_eV": {"r²SCAN": -0.11, "PBEsol": -0.12, "RPBE": -0.12}, "agreement": "The methods agree on the sign. In r²SCAN, PBEsol and RPBE the interface binds the guest. They span 0.01 eV, or 8% of the largest."}, "cohesion": {"method": "The cell is parted between its two materials by 13 Å of vacuum, with a dipole correction, and relaxed. The change in the work of separation is the guest's energy on the faces less that in its lowest form at the interface (Rice and Wang's measure), so a positive one strengthens it and a negative one embrittles it. This is ideal brittle parting, with no plasticity, and it matters only as far as the guest gathers there. r²SCAN relaxed 5 of the potential's forms on the faces. Some places that would also draw an added Cu atom out of the perfect crystal aren't counted for an added guest. The two materials stay joined at the cell's second interface.", "lab_check": "This sort missed its lab check, of the sign of a guest's effect on adhesion. With the guest in the lowest form that counted on either face, r²SCAN (in some cases r²SCAN+rVV10) had the right sign in 12 of 13 cases where it lowers a measured adhesion, and in 6 of 11 where it raises one (3 of 11 before we found values on oxides' faces unsound, and stopped counting them). With the guest kept on the wire's face those were 9 of 13 and 9 of 11. Most of the measurements are loose, and a bare face can be far more reactive than a real one.", "doubts": ["Some of these results are doubtful; see the notes after them."], "with_the_guest_on_the_face_of_the_wire": {"form": "in place of Cu, in the outermost plane of the face of Cu", "r²SCAN": {"site_without_the_guest": {"neighbours": "7 Cu at a mean 2.49 Å"}, "guest_to_neighbours_A": {"Cu": [2.54, 2.54, 2.54, 2.54, 2.54, 2.54, 2.55]}, "largest_move_of_the_host_A": 0.04, "guest_Bader_charge_e": 0.15, "change_in_work_function_eV": 0.08, "segregation_energy_eV": -0.32}, "change_in_work_of_separation_eV_per_guest": {"r²SCAN": -0.21, "PBEsol": -0.22, "RPBE": -0.14}}, "with_the_guest_on_the_face_of_the_other_material": {"form": "added, 0.3 Å beyond the outermost plane of the face of Si3N4", "r²SCAN": {"guest_to_neighbours_A": {"N": [2.0, 2.08], "Si": [2.28, 2.63]}, "largest_move_of_the_host_A": 0.75, "guest_Bader_charge_e": 0.7, "change_in_work_function_eV": -0.93}}, "notes_on_the_results": {"doubts": ["Relaxed again without the guest, the host of the form on the Si3N4 ends in another form, 0.19 eV below the clean parted cell in r²SCAN. The guest's energies there count from that host. If it takes that form only once the guest has gone, they're too high by as much.", "The clean Cu parts more easily within itself, so this isn't where the joint would break, and its own atoms may also gain by staying on the other face.", "So its faces are metastable, and the value of a guest that disturbs them is unsure by up to about 0.7 eV.", "The bare Si3N4 is rough and soft. "]}}, "structure": {"about": "The lowest form at the interface, relaxed in r²SCAN, in Å, from the guest outwards. The interface is normal to z.", "cell": [[7.585, 0.0, 0.0], [-3.792, 6.569, 0.0], [0.0, 0.0, 25.863]], "atoms": "Zn 0.00 0.00 0.00; Cu 1.25 -0.71 2.05; Cu -1.24 2.19 -0.06; Cu -2.52 0.01 -0.06; Cu 1.28 2.17 0.01; Cu -1.26 -2.19 0.01; Cu 1.30 -2.18 -0.01; Cu -1.25 0.73 -2.09; Cu 1.30 0.73 -2.08; Cu 0.02 -1.48 -2.10; Cu 2.57 -0.02 -0.01; Cu -0.04 -2.80 2.02; N -1.22 0.71 3.26; Cu -2.51 -1.48 -2.08; Cu 0.03 2.92 -2.10; Cu 2.55 -1.47 -2.11; Si -0.94 -1.02 3.39; Cu 2.72 1.45 2.02; N 1.49 0.72 3.43; Si 0.14 1.82 3.39; Cu -3.75 2.19 0.01; Cu -2.51 2.92 -2.08; Cu -3.78 0.73 -2.10; Cu 3.79 -2.20 -0.01; Cu -1.24 -0.73 -4.14; Cu 0.03 1.45 -4.14; Cu 1.29 -0.73 -4.16; Cu 2.56 -3.03 2.02; Cu 3.93 -0.70 2.02; N -2.56 -1.64 3.43; Si -2.86 1.34 3.38; Cu -2.50 1.45 -4.15; Cu 0.03 -2.93 -4.15; Cu 2.56 1.46 -4.15; N -0.19 -1.50 4.89; N -2.59 3.05 3.42; Si 2.35 0.24 4.85; N 0.18 2.71 4.89; Si 1.19 -2.53 4.85; N 2.57 -1.48 4.76; Cu 2.56 -2.94 -4.16; Cu 3.83 -0.73 -4.16; N -3.64 0.92 4.89; Cu -5.03 2.91 -2.07; Cu 5.01 -3.06 2.02; Cu 0.01 0.00 -6.25; N -1.22 0.71 6.29; Si -1.02 -1.00 6.33; N 1.57 0.72 6.32; Si 0.17 1.74 6.33; Cu -1.22 -2.19 -6.20; Cu 1.29 2.18 -6.20; Cu -1.23 2.15 -6.24; Cu -2.48 0.00 -6.24; Cu 1.29 -2.21 -6.21; Cu 2.56 0.00 -6.21; Si 4.17 -2.14 4.85; N -2.61 -1.70 6.32; Si -2.80 1.40 6.33; Cu 5.09 -2.93 -4.14; N -2.62 3.12 6.32; Cu -3.75 2.17 -6.20; Cu 3.84 -2.20 -6.21; N -0.22 -1.49 7.79; Si 2.37 0.24 7.78; N 0.19 2.68 7.79; Si 1.19 -2.51 7.78; N 2.57 -1.48 7.76; Cu 1.27 0.74 -8.26; Cu 0.04 -1.46 -8.28; N -3.63 0.95 7.79; Cu -1.22 0.71 -8.56; Cu -2.44 -1.46 -8.26; Cu 2.57 -1.48 -8.24; Cu 0.03 2.89 -8.28; Si 4.16 -2.16 7.78; Cu -2.49 2.86 -8.26; Cu -3.74 0.71 -8.28; N -1.22 0.71 9.24; Si -1.02 -1.00 9.24; N 1.57 0.73 9.23; Si 0.17 1.74 9.24; N -2.60 -1.71 9.23; Si -2.80 1.40 9.24; Cu -5.01 2.90 -8.22; N -2.63 3.12 9.23; Cu 1.31 -0.63 -10.26; Cu 2.52 1.47 -10.24; Cu 0.05 -2.99 -10.24; Cu -1.15 -0.82 -10.62; Cu 0.07 1.54 -10.62; N -0.22 -1.49 10.70; Si 2.38 0.24 10.68; Cu 2.47 -3.00 -10.26; Cu -2.58 1.42 -10.62; Cu 3.94 -0.80 -10.26; N 0.18 2.68 10.70; Si 1.18 -2.51 10.68; N 2.57 -1.48 10.70; N -3.63 0.94 10.70; Si 4.16 -2.17 10.68; Cu 5.15 -2.90 -10.24; N 1.55 0.73 12.13; Si -1.01 -1.00 12.18; N -1.22 0.71 12.21; Si 0.16 1.75 12.18; N -0.20 -1.49 -12.25; N -2.59 -1.70 12.13; Si 2.38 0.28 -12.29; N 0.18 2.70 -12.25; Si -2.81 1.39 12.18; Si 1.15 -2.52 -12.29; N 2.57 -1.48 -12.29; N -2.62 3.11 12.13; N -3.64 0.93 -12.25; Si 4.19 -2.19 -12.29"}, "run_times": ["relaxations with the learned potential PET-MAD, which propose the guest's sites, 3 runs (108 to 116 atoms): 141 to 167 s each on 16 vCPUs (AMD EPYC).", "r²SCAN relaxation, 19 runs (108 to 117 atoms): 95 to 672 s each on 8 vCPUs (AMD EPYC, Intel Xeon).", "r²SCAN single point, with a search for lower electronic states, in the DFT code, 6 runs (108 to 116 atoms): 29 to 62 s each on one H200.", "PBEsol stresses of the perfect crystal, for its lattice, in the DFT code (1 atoms): 4 s on 16 vCPUs (AMD EPYC).", "PBEsol single point, with a search for lower electronic states, in the DFT code, 6 runs (108 to 116 atoms): 18 to 29 s each on one H200.", "RPBE stresses of the perfect crystal, for its lattice, in the DFT code (1 atoms): 5 s on 16 vCPUs (AMD EPYC).", "RPBE single point, with a search for lower electronic states, in the DFT code, 6 runs (108 to 116 atoms): 20 to 41 s each on one H200.", "RPBE single point, with a search for lower electronic states, in the DFT code, 3 runs (108 to 117 atoms): 28 to 30 s each on one H100.", "r²SCAN single point, with a search for lower electronic states, in the DFT code, 6 runs (116 to 117 atoms): 371 to 549 s each on 16 vCPUs (AMD EPYC, Intel Xeon).", "r²SCAN single point, with a search for lower electronic states, in the DFT code, 2 runs (116 to 117 atoms): 48 to 49 s each on one H100.", "PBEsol single point, with a search for lower electronic states, in the DFT code, 3 runs (116 to 117 atoms): 26 to 34 s each on one H100."]}